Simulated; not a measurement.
{"formula": "Na4InIr3S8", "space_group": "R-3m", "property": "Bader charges", "method": {"name": "r²SCAN, with Bader's analysis of the density", "program": "our DFT code", "known_error": "In our tests on over 100 crystals, our DFT code's and VASP's mean charges of an element differed by 0.01 e in the median, and by about 0.3 e at most, in perchlorates, where our DFT code's match a calculation with all the electrons."}, "notes": ["Sites are numbered by element in the order of the structure's list, and are given only where an element's atoms differ by 0.05 e or more.", "A Bader charge is not an oxidation state: in a salt it's usually smaller, and in an alloy it also counts how the atoms share the space.", "Our own script averages the atoms' charges, and gives any maximum of the density on a bond between two like atoms of a non-metal or metalloid to those atoms.", "The values leave out spin–orbit coupling.", "The remaining notes are on the crystal's structure and ground state.", "The gap in r²SCAN is typically 20 to 30% too narrow, by our tests."], "structure": {"cell": {"a": 7.369, "c": 18.944}, "sites": [["Na", "3a", 0, 0, 0], ["Na", "9e", 0.5, 0, 0], ["In", "3b", 0, 0, 0.5], ["Ir", "9d", 0.5, 0, 0.5], ["S", "6c", 0, 0, 0.2278], ["S", "18h", 0.1556, 0.8444, 0.1002]], "relaxed_in": "r²SCAN", "starting_structure": "a calculated one from the Alexandria database"}, "values": {"mean_charges_e": {"Na": 0.86, "In": 1.36, "Ir": 0.6, "S": -0.83}, "charges_of_unlike_sites_e": {"S1": -0.71, "S2": -0.86}, "mean_basin_volumes_Å3": {"Na": 9.2, "In": 14.9, "Ir": 16.5, "S": 24.5}}, "ground_state": {"method": "r²SCAN", "program": "our DFT code", "energy_above_hull_meV_per_atom": 28, "magnetic_order": "none"}, "run_times": {"this_property": ["Our DFT code, r²SCAN single point with Bader charges (16 atoms, 5×5×5 k-mesh): 21 s on 4 vCPUs (Intel Xeon)."]}}